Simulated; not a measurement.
{"formula": "Ag5Zn2Al2", "space_group": "P-1", "property": "electric field gradients and quadrupole couplings", "method": {"name": "r²SCAN", "program": "dft", "known_error": "In our tests on 74 crystals, 83 quadrupole couplings of various elements lay typically 10% from the measured ones, and within 25% four times in five, though small ones can be far off."}, "notes": ["The gradients are for atoms at rest. Vzz is the tensor's principal value of largest size. A coupling is the size of eQVzz/h, for the isotope's tabulated quadrupole moment Q (Stone, IAEA, INDC(NDS)-0833, 2021). A site's number counts its element's sites in the structure's order."], "caution": "Some of these results are doubtful; see the notes after them.", "values": {"sites": {"Ag1": {"Vzz_1e21_V_per_m2": 5.66, "asymmetry": 0.53}, "Ag2": {"Vzz_1e21_V_per_m2": 1.93, "asymmetry": 0.68}, "Ag3": {"Vzz_1e21_V_per_m2": 2.41, "asymmetry": 0.75}, "Zn": {"Vzz_1e21_V_per_m2": 3.8, "asymmetry": 0.38, "isotope": "67Zn", "quadrupole_coupling_size_MHz": 11.2, "highest_NQR_line_MHz": 3.28}, "Al": {"Vzz_1e21_V_per_m2": -1.05, "asymmetry": 0.43, "Vzz_axis": "at 16° to its shortest bond (to Ag)", "isotope": "27Al", "quadrupole_coupling_size_MHz": 3.72, "highest_NQR_line_MHz": 1.08}}}, "structure": {"cell": {"a": 4.834, "b": 5.059, "c": 6.704, "alpha": 72.07, "beta": 70.94, "gamma": 85.61}, "sites": [["Ag", "1a", 0, 0, 0], ["Ag", "2i", 0.1859, 0.5912, 0.7723], ["Ag", "2i", 0.2534, 0.6642, 0.3137], ["Zn", "2i", 0.3011, 0.1558, 0.5696], ["Al", "2i", 0.3916, 0.214, 0.1249]], "relaxed_in": "r²SCAN", "starting_structure": "a calculated one from the Alexandria database"}, "ground_state": {"method": "r²SCAN", "program": "dft", "energy_above_hull_meV_per_atom": 44, "magnetic_order": "none"}, "notes_on_the_results": {"notes": ["By Löwdin's projections, Al's p orbital along the axis of Vzz holds 0.97 electrons, and the two across it 0.94 each on average. These counts move charge from anions to cations, so they compare only between sites with like neighbours, and to about 0.03 electron. In our tests an imbalance of under 0.2 electron followed the gradient poorly.", "At Ag1, Ag2, Ag3 and Zn, a coarser mesh of k-points may change the gradient by up to a quarter, or by 0.04 × 10²¹ V/m² where it is small."]}, "run_times": {"this_property": ["r²SCAN single point with electric field gradients, 2 runs (9 atoms): 33 s (1,360 k-points) and 53 s (2,904 k-points) on 16 vCPUs (AMD EPYC).", "r²SCAN single point (9 atoms, 624 k-points): 23 s on 16 vCPUs (AMD EPYC).", "Together these used 29 vCPU-minutes."]}}